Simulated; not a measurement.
{"formula": "PtHg2", "space_group": "P4/mmm", "property": "relaxed structure and ground state", "method": {"name": "PBE", "program": "dft", "in_general": "The crystal is relaxed with density functional theory in a plane-wave PAW code, using PBE, a GGA functional, with spin. DFT starts from a learned potential's guess (PET-MAD or PET-OMat) where that lies near the starting structure, and from the starting structure too where the guess goes far. A few collinear magnetic orders are tried wherever a moment survives, and the relaxation keeps the starting symmetry unless such an order lowers it. All this is at 0 K, for perfectly ordered crystals, without zero-point energy, spin–orbit coupling, a Hubbard U or long-range dispersion forces."}, "values": {"volume_Å3_per_atom": 23.12, "density_g_per_cm3": 14.28, "formation_energy_eV_per_atom": -0.069, "band_gap_eV": 0.0, "magnetic_order": "none"}, "structure": {"cell": {"a": 4.831, "c": 2.972}, "sites": [["Pt", "1a", 0, 0, 0], ["Hg", "2e", 0, 0.5, 0.5]], "relaxed_in": "PBE", "starting_structure": "a measured one from the Crystallography Open Database", "before_relaxation": {"space_group": "P4/mmm", "cell": {"a": 4.687, "c": 2.913}, "sites": [["Pt", "1a", 0, 0, 0], ["Hg", "2e", 0, 0.5, 0.5]]}}, "measured": ["Measured at an unlisted temperature: a = 4.687 Å and c = 2.913 Å (Monatshefte für Chemie 84, 211, 1953; COD 1523216). The relaxed volume is 8.4% larger."], "notes_on_the_results": {"notes": ["Relaxed PtHg₂: space group P4/mmm, 3 atoms in the primitive cell, 23.12 Å³ per atom, 14.28 g/cm³", "Neighbours: Pt has 8 Hg at 2.84 Å and 2 Pt at 2.97 Å. Hg has 4 Pt at 2.84 Å and 6 Hg (2 at 2.97 and 4 at 3.42 Å).", "Formation energy: −0.069 eV per atom, from fcc Pt (space group Fm-3m) and bcc Hg (space group Im-3m; PBE puts this form 12 meV per atom lower than α-Hg).", "Magnetism: no moments. No lower state came from starting with parallel spins.", "Band gap (PBE): none, so it is a metal. The density of states at the Fermi level, averaged over about 0.1 eV, is 0.33 per eV per atom."]}, "run_times": {"this_calculation": ["PBE single point, 4 runs (3 atoms): from 2 s (128 k-points, spin-polarised) to 9 s (448 k-points, spin-polarised, light settings) on 4 vCPUs, summing to 18 s.", "PBE relaxation, 2 runs (3 atoms): 16 s (576 k-points, 6 steps) and 44 s (2,940 k-points, 5 steps) on 4 vCPUs (Intel Xeon).", "PBE single point with band energies (3 atoms, 576 k-points, bands at 301 k-points): 9 s on 4 vCPUs (Intel Xeon).", "Together these used 5.8 vCPU-minutes."]}}